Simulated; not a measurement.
{"formula": "Ba2MgTe3", "space_group": "Pnma", "property": "orbital make-up of the electronic states", "method": {"name": "r²SCAN+rVV10, with Löwdin's projections of the states", "program": "our DFT code", "known_error": "In our tests on 61 crystals, our DFT code and VASP agreed within 0.05 eV on a centre and 1 point on a share nine times in ten, but another choice of orbitals often changes a share by 10 to 60% of itself, and typically moves a centre by 0.1 eV, or by 0.3 for an early metal's d and 0.7 for a metal's p."}, "notes": ["Our DFT code projects the states on free atoms' orbitals, made orthogonal by Löwdin's method, and our own script averages over energy, so counts and shares are approximate.", "A shell's centre is the mean energy of the middle 80% of its filled states, over all its element's atoms, and its marks are the means around their 10% and 90% points. Its count includes its share of the bonds, so a formally empty shell has one too.", "Energies are from the valence-band top, and states are counted down to −17 eV. A shell may have gaps between its marks, so its centre is a mean and needn't be a level. Weight in a distant band can pull a mark far out, and the centre too.", "The shares of the highest filled and the lowest empty state are means over any states that are degenerate with them. Those within 0.3 eV can differ, since a flatter band nearby can outweigh that state.", "The rest of the states lies in shells that aren't named, such as most elements' outer s, or in no orbital, as between the atoms. Most metals' empty p shells aren't projected on, so their neighbours' counts and shares take in part of that weight.", "The empty d shell of Ba is projected on for the shares, and not for the counts.", "The d shell of Ba is wide enough to take in part of the neighbours' states, so its weight in the filled states can be too high.", "These states are calculated without spin–orbit coupling, which would split Ba 5p and Te 5p.", "The remaining notes are on the crystal's structure and ground state.", "The gap in r²SCAN+rVV10 is typically 20 to 30% too narrow, by our tests.", "With spin–orbit coupling a gap in r²SCAN+rVV10 is usually too narrow, so it needn't be nearer the real one than the gap without."], "caution": "The crystal's structure or ground state is in some doubt; see the notes after the results.", "values": {"filled_shells": {"Ba 5p": {"electrons_per_atom": 6.0, "centre_eV": -12.85, "lower_mark_eV": -13.0, "upper_mark_eV": -12.4}, "Te 5s": {"electrons_per_atom": 1.9, "centre_eV": -9.8, "lower_mark_eV": -10.5, "upper_mark_eV": -9.4}, "Te 5p": {"electrons_per_atom": 5.4, "centre_eV": -1.39, "lower_mark_eV": -2.7, "upper_mark_eV": -0.5}}, "shares_within_0.3_eV_of_the_valence_band_top_percent": {"Te 5p": 92, "Ba 5d": 5, "the rest": 3}, "shares_within_0.3_eV_of_the_conduction_band_bottom_percent": {"Ba 5d": 82, "Te 5p": 4, "the rest": 13}, "shares_of_the_highest_filled_state_percent": {"Te 5p": 95, "Ba 5d": 3, "the rest": 2}, "shares_of_the_lowest_empty_state_percent": {"Ba 5d": 86, "Te 5p": 1, "the rest": 12}}, "structure": {"cell": {"a": 9.81, "b": 4.764, "c": 19.089}, "sites": [["Ba", "4c", 0.0759, 0.25, 0.2131], ["Ba", "4c", 0.2419, 0.25, 0.9588], ["Mg", "4c", 0.1282, 0.25, 0.6343], ["Te", "4c", 0.0085, 0.25, 0.4021], ["Te", "4c", 0.189, 0.25, 0.7762], ["Te", "4c", 0.3822, 0.25, 0.5721]], "relaxed_in": "r²SCAN+rVV10", "starting_structure": "a calculated one from the Alexandria database"}, "ground_state": {"method": "r²SCAN+rVV10", "program": "our DFT code", "energy_above_hull_meV_per_atom": 0, "magnetic_order": "none"}, "notes_on_the_results": {"notes": ["The highest energy at which Ba 5p holds most of the states is −12.64 eV, and the next band begins 2.10 eV above that.", "The remaining notes are on the crystal's structure and ground state.", "The ground state's band edges weren't searched for again with spin–orbit coupling, so its gap with that may be too wide."]}, "run_times": {"this_property": ["Our DFT code, r²SCAN+rVV10 single point with density of states, 2 runs (24 atoms, 54 k-points, 216-point k-mesh for the density of states): 1.7 to 1.8 min each on 16 vCPUs (AMD EPYC).", "Of these, the runs added for the analysis of the shells (methods run: r²SCAN+rVV10) used 28 vCPU-minutes.", "Of these, the runs added for the analysis of the band edges (methods run: r²SCAN+rVV10) used 27 vCPU-minutes.", "A calculation may also rest on runs that weren't added for it."]}}